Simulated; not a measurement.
{"formula": "Cs3PaCl7", "space_group": "Cm", "property": "refractive index and optical absorption", "method": {"name": "r²SCAN+rVV10 by independent particles, moved to HSE06's gap, without excitons, local fields, phonons or spin–orbit coupling", "program": "dft", "known_error": "We have no test on magnets, and in our tests on 54 other crystals with direct gaps over 1.2 eV, it missed the refractive index measured below the gap by 3% on average."}, "notes": ["Spin–orbit coupling, which is left out, splits a partly filled f shell, and may change the gap and this spectrum markedly.", "The onsets share the error of HSE06's gap. We have no test on such magnets, and in our tests on four magnetic dioxides of actinides HSE06 missed the measured gap by 0.3 eV on average.", "Coordinates of k are in the reciprocal axes of the conventional cell.", "The remaining notes are on the crystal's structure and ground state.", "Few compounds of Pa have been made, so a missing competing phase is likelier than usual.", "A partly filled 5f shell has several states in r²SCAN, and a calculation can end in one that is up to 0.1 eV per atom above the lowest, with another gap and another ranking of the magnetic orders.", "r²SCAN puts the filled 5f levels of protactinium too high and the empty ones too low, so the real gap may be much wider than r²SCAN's, as it was by 1.5 to 2 eV in our tests of three dioxides.", "With spin–orbit coupling a gap in r²SCAN+rVV10 is usually too narrow, so it needn't be nearer the real one than the gap without.", "r²SCAN+rVV10 can choose the wrong magnetic order, or give one to a crystal that really has none."], "caution": "Some of these results are doubtful; see the notes after them.", "structure": {"cell": {"a": 11.528, "b": 10.3, "c": 8.771, "beta": 128.23}, "sites": [["Cs", "2a", 0, 0, 0], ["Cs", "4b", 0.0182, 0.2769, 0.5967], ["Pa", "2a", 0.5595, 0, 0.1457], ["Cl", "2a", 0.371, 0, 0.2282], ["Cl", "2a", 0.7139, 0, 1.0114], ["Cl", "2a", 0.841, 0, 0.5183], ["Cl", "4b", 0.1255, 0.2549, 0.3048], ["Cl", "4b", 0.3761, 0.1639, 0.8439]], "relaxed_in": "r²SCAN+rVV10", "starting_structure": "a calculated one from the Alexandria database"}, "values": {"refractive_index_at_long_wavelengths": 1.61, "electronic_permittivity": 2.59, "refractive_index_at_589_nm": 1.63, "refractive_index_at_589_nm_by_polarisation": {"at 10° from a": 1.62, "nearly perpendicular to the ab plane": 1.63, "along b": 1.64}, "birefringence_at_long_wavelengths": 0.015, "birefringence_at_589_nm": 0.017, "abbe_number": 48, "onset_of_direct_absorption_at_1_per_μm_eV": 4.91, "onset_above_band_gap_eV": 1.62, "onset_of_direct_absorption_at_10_per_μm_eV": 6.02, "direct_absorption_at_589_nm_per_μm": 0, "efficiency_of_an_ideal_solar_cell_0.5_μm_thick_by_direct_absorption_percent": 0.2}, "ground_state": {"method": "r²SCAN+rVV10", "program": "dft", "energy_above_hull_meV_per_atom": 71, "magnetic_order": "ferromagnetic", "kind_of_order_is_decided_in_this_method": false}, "notes_on_the_results": {"notes": ["Every transition is moved up by 2.16 eV, which makes the least direct gap 3.28 eV, as in HSE06. That is also its band gap.", "The transition across r²SCAN+rVV10's least direct gap, at the zone-boundary point k = (1, 0, −0.5), is forbidden or nearly so: its Kane energy 2|p|²/m is under 0.01 eV. No transition at that point up to 3.0 eV higher has a mean Kane energy of 1 eV.", "Direct absorption that is under 1 per μm, but can still matter in a thick piece, begins at the least direct gap of 3.28 eV.", "Some polarisation reaches 1 per μm at 4.89 eV, but from 5.20 to 5.59 eV none does, and only at 5.99 eV do they all. The first polarisation lies nearly perpendicular to the ab plane and the last at 16° from a, 78° apart. In between, the strongest absorption falls back to 0.04 per μm, at 5.40 eV.", "Up to 10 eV, the mean ε₂, smoothed by 0.1 eV, has peaks of 0.30 at 5.0 eV, 0.47 at 6.0 eV, 1.2 at 6.6 eV and 2.3 at 9.0 eV.", "The shift exceeds the gap that it corrects, so the strength of the absorption near the edge is uncertain. Where that absorption is strong, the index is uncertain too, even at long wavelengths. In a magnet one shift for all transitions is crude, and those within an ion's own shell, which colour many such crystals, are missing. With Pa, spin–orbit coupling could lower the edge by anything from almost nothing to about 1.2 eV, and no value from this spectrum is corrected for that. If p, d or f levels of Pa form a band edge, spin–orbit coupling mixes them, which can brighten a weak or forbidden transition, though not one that parity forbids, and can shrink the spread between polarisations. r²SCAN+rVV10 misplaces the f levels of Pa, so the transitions from or to them are unreliable.", "A weaker band lies below the main absorption, and the onset at 1 per μm may be either's.", "The remaining notes are on the crystal's structure and ground state.", "The ground state's moments on protactinium are the spins alone, without the orbital moments that spin–orbit coupling brings. The real moments on protactinium, and their order, may be quite different, or they may vanish.", "The magnetic order is undecided, since the lowest states are too close to rank with confidence. The spins lie 7.7 Å or more apart and hardly couple, so they would be paramagnetic at all but the lowest temperatures."]}, "run_times": {"this_property": ["HSE06 single point with band energies, 2 runs (11 atoms, 16 k-points, bands at 2 k-points, spin-polarised): 4.1 to 5.8 min each on 16 vCPUs (Intel Xeon).", "PBEsol+U single point, 2 runs (11 atoms, 2×2×2 k-mesh, spin-polarised): 17 to 31 s each on 4 vCPUs (Intel Xeon).", "PBEsol+U search for the lowest filling of the orbitals (11 atoms, 2×2×2 k-mesh, spin-polarised, light settings): 76 s on 4 vCPUs (Intel Xeon).", "r²SCAN+rVV10 single point with independent-particle optics, 2 runs (11 atoms, 128 k-points, spin-polarised): 2.1 min (1 k-point for the optics, 32 empty bands) and 17 min (82 empty bands, k·p interpolation between the k-points) on 16 vCPUs (Intel Xeon).", "Together these used 7.8 vCPU-hours."]}}